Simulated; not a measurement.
{"formula": "La5SbS4", "space_group": "I4/mmm", "property": "relaxed structure and formation energy", "method": {"name": "r²SCAN+rVV10", "program": "dft"}, "notes": ["A learned potential took the relaxation's first steps, and DFT finished it. No distortion of lower symmetry was looked for, except any that an order of spins or orbitals brings, so the crystal may be unstable against one.", "The values with spin–orbit coupling rest on a further run, with no atom moved. All the others leave it out.", "The hull is built from a list of measured and predicted phases of these elements, in the same method. Most of those were relaxed by a learned potential and then loosely by DFT, which in a few left the potential's cell as it was.", "The states at the Fermi level are averaged over about 0.1 eV.", "A label such as La1 counts that element's sites, in the structure's order.", "The formation energy is relative to double hcp La, rhombohedral Sb and orthorhombic S₈.", "Our list of phases has no other structure of this formula, so none was compared."], "values": {"formation_energy_eV_per_atom": -2.208, "energy_above_hull_meV_per_atom": 68, "cohesive_energy_eV_per_atom": 5.83, "band_gap_eV": 0.0, "states_at_fermi_level_per_eV_per_atom": 0.47, "unenhanced_sommerfeld_coefficient_mJ_per_K2_per_mol_of_atoms": 1.11, "density_g_per_cm3": 5.75, "volume_Å3_per_atom": 27.29, "magnetic_order": "none", "formation_energy_with_spin_orbit_eV_per_atom": -2.209, "band_gap_with_spin_orbit_eV": 0.0, "states_at_fermi_level_with_spin_orbit_per_eV_per_atom": 0.47, "dimensions_of_bonding": 3, "is_polar": false, "nearest_neighbours_Å": {"La–S": 2.9, "La–Sb": 3.02}, "neighbours": {"La1": "4 Sb at 3.02 Å and 2 S at 3.07 Å", "La2": "6 S (1 at 2.91, 1 at 2.97 and 4 at 3.02 Å) [LaS₆ octahedron]", "La3": "5 S (1 at 2.90 and 4 at 3.02 Å) and 1 Sb at 3.16 Å", "Sb": "6 La (4 at 3.02 and 2 at 3.16 Å) [octahedron]", "S1": "6 La (1 at 2.97, 4 at 3.02 and 1 at 3.07 Å)", "S2": "6 La (1 at 2.90, 1 at 2.91 and 4 at 3.02 Å)"}, "lowest_mixture_of_other_formulas": [{"formula": "LaS", "space_group": "Fm-3m", "share_of_atoms": 0.8, "formation_energy_eV_per_atom": -2.466, "structure_is_from": "the Materials Project"}, {"formula": "LaSb", "space_group": "Fm-3m", "share_of_atoms": 0.2, "formation_energy_eV_per_atom": -1.52, "structure_is_from": "the Materials Project"}], "energy_above_that_mixture_meV_per_atom": 68}, "structure": {"cell": {"a": 4.265, "c": 30.014}, "sites": [["La", "2a", 0, 0, 0], ["La", "4e", 0, 0, 0.2012], ["La", "4e", 0, 0, 0.3946], ["Sb", "2b", 0, 0, 0.5], ["S", "4e", 0, 0, 0.1024], ["S", "4e", 0, 0, 0.2981]], "relaxed_in": "r²SCAN+rVV10", "before_relaxation": {"source": "a guess, made by putting other elements into a known structure and scaling its cell", "space_group": "I4/mmm", "cell": {"a": 4.259, "c": 30.096}, "sites": [["La", "2a", 0, 0, 0], ["La", "4e", 0, 0, 0.2011], ["La", "4e", 0, 0, 0.3985], ["Sb", "2b", 0, 0, 0.5], ["S", "4e", 0, 0, 0.1012], ["S", "4e", 0, 0, 0.2996]]}}, "notes_on_the_results": {"notes": ["Through its 2 S, La1 shares corners with 10 La (La–S–La 92 to 180°). Through its 6 S, La2 shares edges with 12 La, and corners with 6 La (La–S–La 179 to 180°). Through its 5 S, La3 shares edges with 8 La, and corners with 9 La (La–S–La 92 to 180°). That count leaves out Sb.", "No lower state came from starting with parallel or opposed spins."], "on_the_method": {"known_error": "On compounds with a large volume per atom in our tests, it missed measured formation enthalpies by 0.06 eV per atom and volumes by 1.7% on average. Its competing phases and elements may have used any of our builds. Put on one zero, their energies agreed within 0.13 meV per atom in nine of ten, but about one magnetic run in fifty ended in another state."}}, "run_times": {"relaxation_and_ground_state": ["The learned potential PET-MAD, first guess at the structure, which DFT may not use (10 atoms): 10 s on 4 vCPUs (AMD EPYC).", "r²SCAN+rVV10 single point, 9 runs (10 atoms): from 9 s (128 k-points, spin-polarised, light settings) to 19 s (324 k-points) on 4 vCPUs (AMD EPYC), summing to 2.1 min.", "r²SCAN+rVV10 single point, 2 runs (20 atoms, 64 k-points, spin-polarised, light settings): 12 to 13 s each on 16 vCPUs (AMD EPYC).", "r²SCAN+rVV10 relaxation, 2 runs (10 atoms, 4 steps): 8 s (144 k-points) and 13 s (324 k-points) on 16 vCPUs (AMD EPYC).", "r²SCAN+rVV10 single point with band energies (10 atoms, 243 k-points, bands at 106 k-points): 9 s on 16 vCPUs (AMD EPYC).", "r²SCAN+rVV10 single point with density of states (10 atoms, 81 k-points, 648-point k-mesh for the density of states): 12 s on 16 vCPUs (AMD EPYC).", "r²SCAN+rVV10+SOC single point with density of states (10 atoms, 81 k-points, 648-point k-mesh for the density of states): 28 s on 16 vCPUs (AMD EPYC).", "Together these used 34 vCPU-minutes."]}}